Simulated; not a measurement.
{"formula": "Si5O(PO4)6", "space_group": "R-3", "property": "point defect", "of": {"defect": "O vacancy", "site": ["O", "18f", 0.0647, 0.2092, 0.9593]}, "method": {"name": "DD-RSH-CAM supercell at one k-point, with the atoms held where r²SCAN left them after a search in PBEsol, and corrected for its size", "program": "VASP 6.6.1, with our DFT code for the band gap and the permittivities, and pydefect 0.10.1 for the correction", "known_error": "Seven anion vacancies' levels were 0.2 eV from measured ones on average."}, "notes": ["Only the nearest neighbours are listed, so longer bonds may be left out.", "The remaining notes are on the crystal's structure and ground state.", "The gap in r²SCAN is typically 20 to 30% too narrow, by our tests."], "caution": "Some of these results are doubtful; see the notes after them.", "values": {"host_band_gap_eV": 10.91, "stable_charges": [2, 0, -1, -2], "transition_levels": [{"charges": "+2/0", "above_valence_band_eV": 5.03, "below_conduction_band_eV": 5.88}, {"charges": "0/-1", "above_valence_band_eV": 9.4, "below_conduction_band_eV": 1.51}, {"charges": "-1/-2", "above_valence_band_eV": 10.06, "below_conduction_band_eV": 0.85}]}, "structure": {"cell": {"a": 7.868, "c": 24.196}, "sites": [["Si", "3a", 0, 0, 0], ["Si", "6c", 0, 0, 0.1799], ["Si", "6c", 0, 0, 0.4342], ["P", "18f", 0.0191, 0.2856, 0.9075], ["O", "3b", 0, 0, 0.5], ["O", "18f", 0.0206, 0.8188, 0.4101], ["O", "18f", 0.0647, 0.2092, 0.9593], ["O", "18f", 0.0804, 0.8742, 0.7783], ["O", "18f", 0.0828, 0.87, 0.1374]], "relaxed_in": "r²SCAN", "starting_structure": "a calculated one from the Materials Project"}, "ground_state": {"method": "r²SCAN", "program": "our DFT code", "energy_above_hull_meV_per_atom": 0, "magnetic_order": "none"}, "notes_on_the_results": {"notes": ["Charges from +2 to −2 were calculated, in a supercell of 108 atoms whose images lie 9.3 Å apart. There, at one mean-value k-point, away from Γ, VASP relaxed 16 defect structures with PBEsol, and then, with r²SCAN, the best at each charge that the defect held. A relaxation stops, often at its first step in the second functional, once it is predicted to gain under 4 meV more in the first or 8 meV in the second, and that gain is counted. One that runs out of steps may have up to 50 meV left. The size correction (after Kumagai and Oba) uses a static permittivity of 5.0 to 5.4 by axis. Of three sites it is on the one that is lowest at a charge of +2, by 1.36 and 4.08 eV in PBEsol. Its other charges were started only there, and on another site its levels may differ. Of the five sites that O has, only three were calculated.", "VASP then ran DD-RSH-CAM on five of the defect's structures and on the perfect cell, with the atoms held. Those are the states that were stable in r²SCAN or might become so, and the hybrid hasn't tested any other charge. The valence-band top is the perfect cell's highest level, moved by r²SCAN's step from its k-point to the true top, and the gap of 10.9 eV is DD-RSH-CAM's by our DFT code. DD-RSH-CAM's share of exact exchange falls from 100% at short range to 41% at long range, which is the inverse of the crystal's electronic permittivity, and is half way between at 0.3 Å.", "As the Fermi level rises through the gap, the defect's charge goes from +2 to 0, then −1, then −2. (+2/0) lies 5.03 eV above the valence-band top and 5.88 eV below the conduction-band bottom. It takes more than one electron at once (negative U), and there the charge +1 lies 0.19 eV higher. (0/−1) lies 9.40 eV above the valence-band top and 1.51 eV below the conduction-band bottom. (−1/−2) lies 10.06 eV above the valence-band top and 0.85 eV below the conduction-band bottom.", "Counting from the valence-band top, the study from r²SCAN's energies, in HSE06's gap of 7.8 eV, has (+2/0) at 2.71 eV; (0/−1) at 7.13 eV; (−1/−2) at 7.74 eV. That puts (+2/0) 5.13 eV, (0/−1) 0.71 eV and (−1/−2) 0.10 eV below HSE06's conduction-band bottom.", "At a charge of +2, one P atom nearby moves 1.3 Å away from the site, and then has 4 O at 1.50 to 1.63 Å. At a charge of 0, its nearest P (at first 1.51 Å away) moves about 0.2 Å inwards, and its nearest Si (at first 1.76 Å away) moves by under 0.05 Å on average. At a charge of −1, with one unpaired electron and 49% of the atoms' spin on one Si, its nearest P (at first 1.51 Å away) moves about 0.25 Å inwards, and its nearest Si (at first 1.76 Å away) moves by under 0.05 Å on average. At a charge of −2, its nearest P (at first 1.51 Å away) moves about 0.25 Å inwards, and its nearest Si (at first 1.76 Å away) moves by under 0.05 Å on average.", "At a charge of −2, DD-RSH-CAM leaves a force of 1.4 eV/Å, net of any in the perfect cell, on an atom, so that state might gain up to some tenths of an eV by relaxing.", "In the study in r²SCAN, the last electron at a charge of −1 and −2 is bound hardly more deeply, if at all, than one that traps itself in the perfect crystal, which gains 1.28 eV with its self-interaction avoided. So it may belong or pass to the host, and those charges may not be stable. In our tests on nine oxides of Zn, Cd or main-group metals, DD-RSH-CAM's gap was always wider than the measured one, by 0.7 eV on average. So this gap may be too wide, and levels may lie nearer one edge or both than is given."]}, "run_times": {"this_property": ["Our DFT code, r²SCAN DFPT permittivity and Born charges with their ground state (36 atoms, 25 k-points, further k-points of its own for the field's response): 21 s on 16 vCPUs (AMD EPYC).", "Our DFT code, RPA@r²SCAN dielectric matrix at one q-point with its ground state (36 atoms, 1 k-point, 1,804 empty bands, 150 eV screening cutoff): 44 s on 16 vCPUs (AMD EPYC).", "Our DFT code, DD-RSH-CAM single point (36 atoms, 16 k-points): 63 s on 16 vCPUs (AMD EPYC).", "Our DFT code, DD-RSH-CAM's screened stand-in single point with band energies (36 atoms, 16 k-points, bands at 1 k-point): 82 s on 16 vCPUs (AMD EPYC).", "Our DFT code, r²SCAN single point (36 atoms, 25 k-points): 10 s on 4 vCPUs (AMD EPYC).", "Our DFT code, HSE06 single point with band energies (36 atoms, 16 k-points, bands at 1 k-point): 66 s on 16 vCPUs (AMD EPYC).", "Our DFT code, r²SCAN single point with band energies (36 atoms, 4×4×4 k-mesh, bands at 4 k-points): 8 s on 16 vCPUs (AMD EPYC).", "Our DFT code, r²SCAN DFPT Γ-point phonons, permittivity and Born charges with their ground state (36 atoms, 25 k-points, further k-points of its own for the field's response): 82 s on 16 vCPUs (AMD EPYC).", "pydefect, finite-size charge corrections, 20 runs: 2 to 4 s each on 4 vCPUs, summing to 50 s.", "Its runs, timed or not, include those on the perfect crystal, and the semilocal search for the defect's structures."]}}